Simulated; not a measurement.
{"formula": "PdAgAu6", "space_group": "P4/mmm", "property": "orbital make-up of the electronic states", "method": {"name": "r²SCAN, with Löwdin's projections of the states", "program": "our DFT code", "known_error": "In our tests on 61 crystals, our DFT code and VASP agreed within 0.05 eV on a centre and 1 point on a share nine times in ten, but another choice of orbitals often changes a share by 10 to 60% of itself, and typically moves a centre by 0.1 eV, or by 0.3 for an early metal's d and 0.7 for a metal's p."}, "notes": ["Our DFT code projects the states on free atoms' orbitals, made orthogonal by Löwdin's method, and our own script averages over energy, so counts and shares are approximate.", "A shell's centre is the mean energy of the middle 80% of its filled states, over all its element's atoms, and its marks are the means around their 10% and 90% points. Its count includes its share of the bonds, so a formally empty shell has one too.", "Energies are from the Fermi level, and states are counted down to −12 eV. A shell may have gaps between its marks, so its centre is a mean and needn't be a level. Weight in a distant band can pull a mark far out, and the centre too.", "Densities of states are of both spins, and are converged to about 5%, except beside narrow peaks and in dips. Those at the Fermi level are averaged over about 0.1 eV, so beside a steep edge they take in its tail.", "These states are calculated without spin–orbit coupling, which would split Au 5d."], "caution": "Some of these results are doubtful; see the notes after them.", "values": {"filled_shells": {"Pd 4d": {"electrons_per_atom": 9.5, "centre_eV": -2.11, "lower_mark_eV": -4.9, "upper_mark_eV": -1.0}, "Ag 4d": {"electrons_per_atom": 9.9, "centre_eV": -4.53, "lower_mark_eV": -6.3, "upper_mark_eV": -2.7}, "Au 5d": {"electrons_per_atom": 9.8, "centre_eV": -4.17, "lower_mark_eV": -6.1, "upper_mark_eV": -2.1}}, "states_at_the_fermi_level_per_eV_per_atom": 0.27, "mean_states_per_eV_per_atom_in_ranges_from_the_fermi_level": {"−1.5 to 0 eV": 0.71, "−0.3 to 0 eV": 0.33, "0 to 0.3 eV": 0.23, "0 to 1.5 eV": 0.26}, "shares_at_the_fermi_level_percent": {"Au 5d": 28, "Pd 4d": 10, "Ag 4d": 1, "the rest": 61}, "states_at_the_fermi_level_per_eV_per_atom_of_its_element": {"Pd 4d": 0.21, "Ag 4d": 0.027, "Au 5d": 0.1}}, "structure": {"cell": {"a": 5.768, "c": 4.119}, "sites": [["Pd", "1a", 0, 0, 0], ["Ag", "1c", 0.5, 0.5, 0], ["Au", "2f", 0, 0.5, 0], ["Au", "4k", 0.248, 0.248, 0.5]], "relaxed_in": "r²SCAN", "starting_structure": "a calculated one from the Alexandria database"}, "ground_state": {"method": "r²SCAN", "program": "our DFT code", "energy_above_hull_meV_per_atom": 0, "magnetic_order": "none"}, "notes_on_the_results": {"notes": ["Within 1.5 eV of the Fermi level the density of states, per eV and atom and averaged over about 0.1 eV, is highest (1.92) at −1.35 eV. It stays above half of that from −1.58 to −1.07 eV, which reaches beyond those 1.5 eV. Within 1.5 eV of the Fermi level it is lowest (0.23) at +0.15 eV.", "The rest of the states lies in shells that aren't named, such as most elements' outer s, or in no orbital, as between the atoms. At the Fermi level it is so large that the named shells are a poor description. Most metals' empty p shells aren't projected on, so their neighbours' counts and shares take in part of that weight."]}, "run_times": {"this_property": ["Our DFT code, r²SCAN single point with density of states (8 atoms, 324 k-points, 2,304-point k-mesh for the density of states): 11 s on 16 vCPUs (AMD EPYC)."]}}